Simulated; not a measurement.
{"formula": "K2TeI6", "space_group": "P2_1/c", "property": "point defect", "of": {"defect": "Te on K's site"}, "method": {"name": "r²SCAN+rVV10 supercell at one k-point, searched from several starting structures in PBEsol, corrected for its size, and set against HSE06's band edges", "program": "VASP 6.6.1, with our DFT code for the band edges and the permittivity, and pydefect 0.10.1 for the correction"}, "notes": ["Charges from +3 to −1 were calculated, in a supercell of 54 atoms whose images lie 11.4 Å apart. There, at one mean-value k-point, away from Γ, VASP relaxed 19 defect structures with PBEsol, and then, with r²SCAN+rVV10, the best at each charge that the defect held. A relaxation stops, often at its first step in the second functional, once it is predicted to gain under 4 meV more in the first or 8 meV in the second, and that gain is counted. One that runs out of steps may have up to 50 meV left. The size correction (after Kumagai and Oba) uses a static permittivity of 8.2 to 8.8 by axis.", "Only the nearest neighbours are listed, so longer bonds may be left out.", "The remaining notes are on the crystal's structure and ground state.", "The gap of a halide in r²SCAN+rVV10 is typically 25 to 35% too narrow, by our tests.", "With spin–orbit coupling a gap in r²SCAN+rVV10 is usually too narrow, so it needn't be nearer the real one than the gap without."], "caution": "Some of these results are doubtful; see the notes after them.", "values": {"stable_charges": null, "transition_levels": null, "formation_energy_with_fermi_level_at_valence_band_top_eV": null, "formation_energy_with_fermi_level_in_mid_gap_eV": null}, "structure": {"cell": {"a": 7.889, "b": 8.269, "c": 13.759, "beta": 124.45}, "sites": [["K", "4e", 0.2818, 0.0854, 0.7532], ["Te", "2a", 0, 0, 0], ["I", "4e", 0.1636, 0.0047, 0.2533], ["I", "4e", 0.2307, 0.6976, 0.0382], ["I", "4e", 0.3529, 0.1968, 0.0466]], "relaxed_in": "r²SCAN+rVV10", "starting_structure": "a calculated one from the Materials Project"}, "ground_state": {"method": "r²SCAN+rVV10", "program": "our DFT code", "energy_above_hull_meV_per_atom": 0, "magnetic_order": "none"}, "notes_on_the_results": {"notes": ["The band edges are HSE06's, by our DFT code, 2.2 eV apart. Aligned by the mean electrostatic potential, HSE06's valence-band top lies 0.21 eV below r²SCAN+rVV10's, and its conduction-band bottom 0.15 eV above r²SCAN+rVV10's, whose gap is 1.81 eV with the supercell's settings. These values leave out spin–orbit coupling, which narrows the ground state's gap by 0.24 eV. Unless it is said below, a deep level stays put while those edges move, so its depth changes by that edge's shift.", "The defect's levels aren't settled, since at a charge of +3 the whole cell rearranged. Started from the same rearrangement, the perfect supercell gains nothing that matters in PBEsol, so the rearrangement is the defect's own, and reaches too far for this cell.", "The study goes on without counting those runs of the defect, so none of the numbers below is settled. That leaves no calculated state at a charge of +3, though one there may be stable. It may lie far lower, so any formation energy below may be far too high, and any charge beyond those that were calculated is a guess. As the Fermi level rises through the gap, the defect's charge goes from +2 to +1, then 0, then −1. (+2/+1) lies 0.34 eV above the valence-band top and 1.83 eV below the conduction-band bottom. (+1/0) lies 1.39 eV above the valence-band top and 0.78 eV below the conduction-band bottom. (0/−1) lies 1.58 eV above the valence-band top and 0.59 eV below the conduction-band bottom.", "At a charge of +2, with one unpaired electron and 73% of the atoms' spin on one Te and one I, it has 6 I at 2.92 to 3.86 Å, where K had 8 I at 3.52 to 3.86 Å (of which 2 I are now 4.62 to 4.68 Å away), and lies 1.1 Å off the site, and one I atom has moved 1.0 Å towards the defect's site. At a charge of +1, it has 5 I at 2.91 to 3.79 Å, where K had 8 I at 3.52 to 3.86 Å (of which 3 I are now 4.15 to 4.61 Å away), and lies 1.0 Å off the site, and 2 I atoms have moved 0.8 to 0.9 Å off their sites. At a charge of 0, with one unpaired electron and 83% of the atoms' spin on two Te and one I, it has 4 I at 2.88 to 3.32 Å, where K had 8 I at 3.52 to 3.86 Å (of which 4 I are now 4.21 to 4.79 Å away), and lies 1.3 Å off the site. At a charge of −1, it has 4 I at 2.87 to 3.61 Å, where K had 8 I at 3.52 to 3.86 Å (of which 4 I are now 4.06 to 4.83 Å away), and lies 1.3 Å off the site.", "Formation energy, not settled: 1.26 eV with the Fermi level in mid-gap (−0.16 eV at the valence-band top and 0.98 eV at the conduction-band bottom), with chemical potentials, counted from the elements at 0 K, of 0.00 eV for Te and −3.15 eV for K, in equilibrium with elemental Te and solid KI from the Materials Project. By these energies the crystal can't form from I₂ at 1000 K and 1 bar (−1.06 eV for I), so the growth that needs the least of that gas is taken, whether or not it is the best. Where the energy is below zero, the defect would form until it had moved the Fermi level.", "At a charge of 0 the defect can capture a hole from the valence-band top, which frees 1.39 eV. Its luminescence isn't settled, since its levels aren't, so these numbers are only for information. The atoms then rearrange, by 29.1 amu^½ Å in mass-weighted distance, and give 0.58 eV to phonons, so the emission peaks at 0.81 eV. Of that relaxation, 0.08 eV is the correction for the cell's size, mostly for the ions' polarisation beyond it. The motion and its forces are only those within the cell. An atom moves by 1.5 Å or more, so that distance is too long if a like site lies nearer. By the forces that set off that motion, the phonons' mean energy is 9 meV, and so the Huang–Rhys factor is 67. That makes the band 0.17 eV wide at half its height in the cold, and 0.41 eV at 300 K. The two states' parabolas cross 0.28 eV up, which is the classical barrier to capture without light. Any error in HSE06's gap passes into these energies.", "At a charge of +3 at least one starting structure didn't settle, or rearranged the whole cell, and is left out. Not every starting structure settled in the search for a distortion that traps an electron at a charge of +1, so a lower state at a charge of 0 may have been missed.", "These further numbers aren't settled. A state at a charge of +3 isn't counted, since the whole cell rearranged. If it is counted, then by r²SCAN+rVV10's own states, at +3, +2, +1, 0 and −1, the uncounted state at a charge of +3 misses being stable by 0.00 eV. At a charge of 0 the search for a trapped electron found one that is bound by 0.91 eV, but its level reached the gap's other edge, where this method can't follow it. The distortion that traps the electron costs 0.67 eV, so that its light would peak at 0.59 eV.", "The remaining notes are on the crystal's structure and ground state.", "Only estimates put some other structures of this formula higher, so one may still be lower. They rest partly on a stored DFT result in our DFT code's r²SCAN, shifted by a fit to the scale of our DFT code's r²SCAN+rVV10, and partly on a structure that a learned potential relaxed, and DFT didn't.", "The ground state's band edges weren't searched for again with spin–orbit coupling, so its gap with that may be too wide."], "on_the_method": {"known_error": "This sort of defect wasn't checked systematically, but donors' levels deeper than 0.1 eV were 0.4 eV from measured ones on average, and anion vacancies' 0.6 eV; formation energies were 0.5 eV off for Schottky and Frenkel pairs, nearly all in halides, and a like calculation of neutral oxygen vacancies was 0.8 eV off."}}, "run_times": {"this_property": ["Our DFT code, r²SCAN single point (18 atoms, 18 k-points): 20 s on 4 vCPUs (AMD EPYC).", "Our DFT code, r²SCAN single point (18 atoms, 60 k-points): 16 s on 16 vCPUs (AMD EPYC).", "Our DFT code, r²SCAN single point with band energies, 6 runs (18 atoms): from 9 s (36 k-points, bands at 4 k-points) to 25 s (18 k-points, bands at 56 k-points) on 16 vCPUs (AMD EPYC), summing to 86 s.", "Our DFT code, HSE06 single point with band energies (18 atoms, 18 k-points, bands at 4 k-points): 3.4 min on 32 vCPUs (AMD EPYC).", "Our DFT code, r²SCAN DFPT Γ-point phonons, permittivity and Born charges with their ground state (18 atoms, 24 k-points, further k-points of its own for the field's response): 3.5 min on 16 vCPUs (Intel Xeon).", "pydefect, finite-size charge corrections, 25 runs: 1 to 4 s each on 4 vCPUs (AMD EPYC), summing to 61 s.", "Its runs, timed or not, include those on the perfect crystal, and any on an element, but not those behind its hull of competing phases."]}}